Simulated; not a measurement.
{"series": "X–H + H in a bond of the channel → bare X + H₂, in a cell of charge −1 (X is the site's own atom), at the dangling bond that H106 leaves in a stack of SiO₂ on Si(001) (model 3), and in stacks of the same bonding, by the channel's share of Ge", "what_changes": "the channel's share of Ge", "about": "These values are gathered from the members' own records, and the series may have further members that aren't given here. A pair of members is compared in the methods that have both. The methods disagree on it if two put it in opposite orders, each by more than any stated margin, and it's otherwise too close to tell if one is within that margin. Signs are counted likewise. A percentage is null where the mean size is within the margin. Agreement between methods doesn't show that they're right.", "quantities": [{"quantity": "the barrier from the start, in eV", "methods_and_checks": [{"for": ["25%: a dangling bond on Si, backed by two Si and one Ge (a centre of the Pb family), with Si₀.₇₅Ge₀.₂₅"], "about": "Plane-wave PAW DFT, with waves that fade out about a cutoff of 510 eV and end at 561, the one k-point (¼, ¼, ¼) and 0.01 eV of Gaussian smearing. A learned potential proposed each route, and r²SCAN and HSE06 each relaxed its ends and its elastic band, unless a member's note says otherwise. The other hybrids are single points on HSE06's path, and the other functionals on r²SCAN's. Each member has its own lowest route, so the partner atoms can differ, as well as what the series changes. A route has a start and an end. Each is this route's own local minimum, with the reactants or the products side by side, and their lowest form can lie well under it. A site alone was relaxed once from the clean stack's structure, with no search for lower forms. Against 10 measured activation energies of H₂'s reaction with dangling bonds and of the H's loss, with zero-point terms, HSE06 was 0.35 eV off on average (16% of their size). That missed our marks, but beat predicting no change between like cases. The others' mean misses were: HISS 0.36 eV (17%), r²SCAN 0.39 eV (18%). At the Si and Ge of a channel, its barriers counted from H₂ in the gas were on average 0.33 eV too low (21%), and its energies to free an H atom 0.48 eV too high (18%). Some of the measured barriers count from H₂ dissolved in the oxide, which could move that first error by 0.1 eV (6%) either way. Those are all in Si, SiGe, SiC or SiO₂, and no other material's, passivant's or step's energy was checked. On SiO₂ on strained Si₀.₇₅Ge₀.₂₅(001): The disorder of so small a cell leaves a built-in field of about 0.5 V/nm in the film, in HSE06, which shifts its levels with depth. The alloy's order has two planes of pure Si and two of half Ge in turn, which a trend with depth will follow. The three planes beside interface 2 have no Ge."}, {"for": ["50%: a dangling bond on Si, backed by two Si and one Ge (a centre of the Pb family), with Si₀.₅Ge₀.₅"], "about": "Plane-wave PAW DFT, with waves that fade out about a cutoff of 510 eV and end at 561, the one k-point (¼, ¼, ¼) and 0.01 eV of Gaussian smearing. A learned potential proposed each route, and r²SCAN and HSE06 each relaxed its ends and its elastic band, unless a member's note says otherwise. The other hybrids are single points on HSE06's path, and the other functionals on r²SCAN's. Each member has its own lowest route, so the partner atoms can differ, as well as what the series changes. A route has a start and an end. Each is this route's own local minimum, with the reactants or the products side by side, and their lowest form can lie well under it. A site alone was relaxed once from the clean stack's structure, with no search for lower forms. Against 10 measured activation energies of H₂'s reaction with dangling bonds and of the H's loss, with zero-point terms, HSE06 was 0.35 eV off on average (16% of their size). That missed our marks, but beat predicting no change between like cases. The others' mean misses were: HISS 0.36 eV (17%), r²SCAN 0.39 eV (18%). At the Si and Ge of a channel, its barriers counted from H₂ in the gas were on average 0.33 eV too low (21%), and its energies to free an H atom 0.48 eV too high (18%). Some of the measured barriers count from H₂ dissolved in the oxide, which could move that first error by 0.1 eV (6%) either way. Those are all in Si, SiGe, SiC or SiO₂, and no other material's, passivant's or step's energy was checked. For SiO₂ on strained Si₀.₅Ge₀.₅(001), the HSE06 barrier for electrons from Si₀.₅Ge₀.₅ into amorphous SiO₂, as a mean over its interfaces, is 0.70 eV (23%) under one laboratory's measurement. On SiO₂ on strained Si₀.₅Ge₀.₅(001): The disorder of so small a cell leaves a built-in field of about 0.5 V/nm in the film, in HSE06, which shifts its levels with depth."}], "members": [{"member": "25%: a dangling bond on Si, backed by two Si and one Ge (a centre of the Pb family), with Si₀.₇₅Ge₀.₂₅", "note": "In HSE06 and r²SCAN H210 starts on Si90 alone, and not midway in a bond. In r²SCAN another route's end, with the products placed otherwise, lies 0.06 eV under this one's, so the barrier from there is that much higher.", "HSE06": 0.93, "HISS": 1.12, "r²SCAN": 0.82}, {"member": "50%: a dangling bond on Si, backed by two Si and one Ge (a centre of the Pb family), with Si₀.₅Ge₀.₅", "note": "In HSE06 and r²SCAN H210 starts on Si90 alone, and not midway in a bond. In r²SCAN another route's end, with the products placed otherwise, lies 0.05 eV under this one's, so the barrier from there is that much higher.", "HSE06": 0.92, "HISS": 1.11, "r²SCAN": 0.81}], "agreement": {"margin": 0.05, "all methods": {"on_each_member's_sign": {"agree": 2, "disagree": 0}, "on_each_pair's_order": {"agree": 0, "disagree": 0, "too_close_to_tell": 1}}, "HISS against HSE06": {"on_each_member's_sign": {"agree": 2, "disagree": 0}, "on_each_pair's_order": {"agree": 0, "disagree": 0, "too_close_to_tell": 1}, "mean_difference": 0.19, "mean_absolute_difference_as_percent_of_the_mean_size": 20.5, "mean_absolute_difference_in_changes_between_members_as_percent_of_their_mean_size": null}, "r²SCAN against HSE06": {"on_each_member's_sign": {"agree": 2, "disagree": 0}, "on_each_pair's_order": {"agree": 0, "disagree": 0, "too_close_to_tell": 1}, "mean_difference": -0.11, "mean_absolute_difference_as_percent_of_the_mean_size": 11.9, "mean_absolute_difference_in_changes_between_members_as_percent_of_their_mean_size": null}}}, {"quantity": "the reverse barrier, in eV", "methods_and_checks": [{"for": ["25%: a dangling bond on Si, backed by two Si and one Ge (a centre of the Pb family), with Si₀.₇₅Ge₀.₂₅"], "about": "Plane-wave PAW DFT, with waves that fade out about a cutoff of 510 eV and end at 561, the one k-point (¼, ¼, ¼) and 0.01 eV of Gaussian smearing. A learned potential proposed each route, and r²SCAN and HSE06 each relaxed its ends and its elastic band, unless a member's note says otherwise. The other hybrids are single points on HSE06's path, and the other functionals on r²SCAN's. Each member has its own lowest route, so the partner atoms can differ, as well as what the series changes. A route has a start and an end. Each is this route's own local minimum, with the reactants or the products side by side, and their lowest form can lie well under it. A site alone was relaxed once from the clean stack's structure, with no search for lower forms. Against 10 measured activation energies of H₂'s reaction with dangling bonds and of the H's loss, with zero-point terms, HSE06 was 0.35 eV off on average (16% of their size). That missed our marks, but beat predicting no change between like cases. The others' mean misses were: HISS 0.36 eV (17%), r²SCAN 0.39 eV (18%). At the Si and Ge of a channel, its barriers counted from H₂ in the gas were on average 0.33 eV too low (21%), and its energies to free an H atom 0.48 eV too high (18%). Some of the measured barriers count from H₂ dissolved in the oxide, which could move that first error by 0.1 eV (6%) either way. Those are all in Si, SiGe, SiC or SiO₂, and no other material's, passivant's or step's energy was checked. On SiO₂ on strained Si₀.₇₅Ge₀.₂₅(001): The disorder of so small a cell leaves a built-in field of about 0.5 V/nm in the film, in HSE06, which shifts its levels with depth. The alloy's order has two planes of pure Si and two of half Ge in turn, which a trend with depth will follow. The three planes beside interface 2 have no Ge."}, {"for": ["50%: a dangling bond on Si, backed by two Si and one Ge (a centre of the Pb family), with Si₀.₅Ge₀.₅"], "about": "Plane-wave PAW DFT, with waves that fade out about a cutoff of 510 eV and end at 561, the one k-point (¼, ¼, ¼) and 0.01 eV of Gaussian smearing. A learned potential proposed each route, and r²SCAN and HSE06 each relaxed its ends and its elastic band, unless a member's note says otherwise. The other hybrids are single points on HSE06's path, and the other functionals on r²SCAN's. Each member has its own lowest route, so the partner atoms can differ, as well as what the series changes. A route has a start and an end. Each is this route's own local minimum, with the reactants or the products side by side, and their lowest form can lie well under it. A site alone was relaxed once from the clean stack's structure, with no search for lower forms. Against 10 measured activation energies of H₂'s reaction with dangling bonds and of the H's loss, with zero-point terms, HSE06 was 0.35 eV off on average (16% of their size). That missed our marks, but beat predicting no change between like cases. The others' mean misses were: HISS 0.36 eV (17%), r²SCAN 0.39 eV (18%). At the Si and Ge of a channel, its barriers counted from H₂ in the gas were on average 0.33 eV too low (21%), and its energies to free an H atom 0.48 eV too high (18%). Some of the measured barriers count from H₂ dissolved in the oxide, which could move that first error by 0.1 eV (6%) either way. Those are all in Si, SiGe, SiC or SiO₂, and no other material's, passivant's or step's energy was checked. For SiO₂ on strained Si₀.₅Ge₀.₅(001), the HSE06 barrier for electrons from Si₀.₅Ge₀.₅ into amorphous SiO₂, as a mean over its interfaces, is 0.70 eV (23%) under one laboratory's measurement. On SiO₂ on strained Si₀.₅Ge₀.₅(001): The disorder of so small a cell leaves a built-in field of about 0.5 V/nm in the film, in HSE06, which shifts its levels with depth."}], "members": [{"member": "25%: a dangling bond on Si, backed by two Si and one Ge (a centre of the Pb family), with Si₀.₇₅Ge₀.₂₅", "note": "In HSE06 and r²SCAN H210 starts on Si90 alone, and not midway in a bond. In r²SCAN another route's end, with the products placed otherwise, lies 0.06 eV under this one's, so the barrier from there is that much higher.", "HSE06": 0.76, "HISS": 0.87, "r²SCAN": 0.71}, {"member": "50%: a dangling bond on Si, backed by two Si and one Ge (a centre of the Pb family), with Si₀.₅Ge₀.₅", "note": "In HSE06 and r²SCAN H210 starts on Si90 alone, and not midway in a bond. In r²SCAN another route's end, with the products placed otherwise, lies 0.05 eV under this one's, so the barrier from there is that much higher.", "HSE06": 0.75, "HISS": 0.87, "r²SCAN": 0.7}], "agreement": {"margin": 0.05, "all methods": {"on_each_member's_sign": {"agree": 2, "disagree": 0}, "on_each_pair's_order": {"agree": 0, "disagree": 0, "too_close_to_tell": 1}}, "HISS against HSE06": {"on_each_member's_sign": {"agree": 2, "disagree": 0}, "on_each_pair's_order": {"agree": 0, "disagree": 0, "too_close_to_tell": 1}, "mean_difference": 0.115, "mean_absolute_difference_as_percent_of_the_mean_size": 15.2, "mean_absolute_difference_in_changes_between_members_as_percent_of_their_mean_size": null}, "r²SCAN against HSE06": {"on_each_member's_sign": {"agree": 2, "disagree": 0}, "on_each_pair's_order": {"agree": 0, "disagree": 0, "too_close_to_tell": 1}, "mean_difference": -0.05, "mean_absolute_difference_as_percent_of_the_mean_size": 6.6, "mean_absolute_difference_in_changes_between_members_as_percent_of_their_mean_size": null}}}, {"quantity": "the reaction energy, in eV", "methods_and_checks": [{"for": ["25%: a dangling bond on Si, backed by two Si and one Ge (a centre of the Pb family), with Si₀.₇₅Ge₀.₂₅"], "about": "Plane-wave PAW DFT, with waves that fade out about a cutoff of 510 eV and end at 561, the one k-point (¼, ¼, ¼) and 0.01 eV of Gaussian smearing. A learned potential proposed each route, and r²SCAN and HSE06 each relaxed its ends and its elastic band, unless a member's note says otherwise. The other hybrids are single points on HSE06's path, and the other functionals on r²SCAN's. Each member has its own lowest route, so the partner atoms can differ, as well as what the series changes. A route has a start and an end. Each is this route's own local minimum, with the reactants or the products side by side, and their lowest form can lie well under it. A site alone was relaxed once from the clean stack's structure, with no search for lower forms. Against 10 measured activation energies of H₂'s reaction with dangling bonds and of the H's loss, with zero-point terms, HSE06 was 0.35 eV off on average (16% of their size). That missed our marks, but beat predicting no change between like cases. The others' mean misses were: HISS 0.36 eV (17%), r²SCAN 0.39 eV (18%). At the Si and Ge of a channel, its barriers counted from H₂ in the gas were on average 0.33 eV too low (21%), and its energies to free an H atom 0.48 eV too high (18%). Some of the measured barriers count from H₂ dissolved in the oxide, which could move that first error by 0.1 eV (6%) either way. Those are all in Si, SiGe, SiC or SiO₂, and no other material's, passivant's or step's energy was checked. On SiO₂ on strained Si₀.₇₅Ge₀.₂₅(001): The disorder of so small a cell leaves a built-in field of about 0.5 V/nm in the film, in HSE06, which shifts its levels with depth. The alloy's order has two planes of pure Si and two of half Ge in turn, which a trend with depth will follow. The three planes beside interface 2 have no Ge."}, {"for": ["50%: a dangling bond on Si, backed by two Si and one Ge (a centre of the Pb family), with Si₀.₅Ge₀.₅"], "about": "Plane-wave PAW DFT, with waves that fade out about a cutoff of 510 eV and end at 561, the one k-point (¼, ¼, ¼) and 0.01 eV of Gaussian smearing. A learned potential proposed each route, and r²SCAN and HSE06 each relaxed its ends and its elastic band, unless a member's note says otherwise. The other hybrids are single points on HSE06's path, and the other functionals on r²SCAN's. Each member has its own lowest route, so the partner atoms can differ, as well as what the series changes. A route has a start and an end. Each is this route's own local minimum, with the reactants or the products side by side, and their lowest form can lie well under it. A site alone was relaxed once from the clean stack's structure, with no search for lower forms. Against 10 measured activation energies of H₂'s reaction with dangling bonds and of the H's loss, with zero-point terms, HSE06 was 0.35 eV off on average (16% of their size). That missed our marks, but beat predicting no change between like cases. The others' mean misses were: HISS 0.36 eV (17%), r²SCAN 0.39 eV (18%). At the Si and Ge of a channel, its barriers counted from H₂ in the gas were on average 0.33 eV too low (21%), and its energies to free an H atom 0.48 eV too high (18%). Some of the measured barriers count from H₂ dissolved in the oxide, which could move that first error by 0.1 eV (6%) either way. Those are all in Si, SiGe, SiC or SiO₂, and no other material's, passivant's or step's energy was checked. For SiO₂ on strained Si₀.₅Ge₀.₅(001), the HSE06 barrier for electrons from Si₀.₅Ge₀.₅ into amorphous SiO₂, as a mean over its interfaces, is 0.70 eV (23%) under one laboratory's measurement. On SiO₂ on strained Si₀.₅Ge₀.₅(001): The disorder of so small a cell leaves a built-in field of about 0.5 V/nm in the film, in HSE06, which shifts its levels with depth."}], "members": [{"member": "25%: a dangling bond on Si, backed by two Si and one Ge (a centre of the Pb family), with Si₀.₇₅Ge₀.₂₅", "note": "In HSE06 and r²SCAN H210 starts on Si90 alone, and not midway in a bond. In r²SCAN another route's end, with the products placed otherwise, lies 0.06 eV under this one's, so the barrier from there is that much higher.", "HSE06": 0.17, "HISS": 0.24, "r²SCAN": 0.11}, {"member": "50%: a dangling bond on Si, backed by two Si and one Ge (a centre of the Pb family), with Si₀.₅Ge₀.₅", "note": "In HSE06 and r²SCAN H210 starts on Si90 alone, and not midway in a bond. In r²SCAN another route's end, with the products placed otherwise, lies 0.05 eV under this one's, so the barrier from there is that much higher.", "HSE06": 0.17, "HISS": 0.24, "r²SCAN": 0.11}], "agreement": {"margin": 0.05, "all methods": {"on_each_member's_sign": {"agree": 2, "disagree": 0}, "on_each_pair's_order": {"agree": 0, "disagree": 0, "too_close_to_tell": 1}}, "HISS against HSE06": {"on_each_member's_sign": {"agree": 2, "disagree": 0}, "on_each_pair's_order": {"agree": 0, "disagree": 0, "too_close_to_tell": 1}, "mean_difference": 0.07, "mean_absolute_difference_as_percent_of_the_mean_size": 41.2, "mean_absolute_difference_in_changes_between_members_as_percent_of_their_mean_size": null}, "r²SCAN against HSE06": {"on_each_member's_sign": {"agree": 2, "disagree": 0}, "on_each_pair's_order": {"agree": 0, "disagree": 0, "too_close_to_tell": 1}, "mean_difference": -0.06, "mean_absolute_difference_as_percent_of_the_mean_size": 35.3, "mean_absolute_difference_in_changes_between_members_as_percent_of_their_mean_size": null}}}]}